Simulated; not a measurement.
{"formula": "ZnSnSb2", "space_group": "I-42d", "property": "cell", "units": {"volume": "Å³ per atom", "a": "Å", "c": "Å"}, "notes": ["A calculated cell leaves out zero-point and thermal expansion, unless its method names them.", "The starting structure is a calculated one from the Materials Project, with 8 atoms in the primitive cell.", "A method without structure_from relaxed the crystal itself. Its time sums all of its runs on this crystal, with any search of magnetic orders. A method with structure_from starts from that ground state, whose runs its time leaves out, and so does one with relaxed_again_from, which then relaxes the crystal by its own method. Runs on elements and free atoms, which many crystals share, are mostly left out too. Machines differ, so like runs' times can differ severalfold. K-points are counted before symmetry."], "calculated": {"the local density approximation": [{"method": "LDA", "program": "dft", "values": {"volume": 30.08, "a": 6.209, "c": 12.484}, "vCPU_hours": 0.24, "longest_run": "LDA single point (8 atoms, 36 k-points, spin-polarised): 28 s on 4 vCPUs (Intel Xeon)"}], "GGAs": [{"method": "BLYP", "program": "dft", "values": {"volume": 34.98, "a": 6.532, "c": 13.121}, "vCPU_hours": 0.3, "longest_run": "BLYP single point with band energies (8 atoms, 144 k-points, bands at 90 k-points): 54 s on 4 vCPUs (Intel Xeon)"}, {"method": "PBE", "program": "dft", "values": {"volume": 32.69, "a": 6.385, "c": 12.83}, "vCPU_hours": 0.25, "longest_run": "PBE relaxation (8 atoms, 147 k-points, 5 steps): 32 s on 4 vCPUs (AMD EPYC)"}, {"method": "PBEsol", "program": "dft", "values": {"volume": 31.03, "a": 6.275, "c": 12.61}, "vCPU_hours": 0.23, "longest_run": "PBEsol single point (8 atoms, 36 k-points, spin-polarised): 30 s on 4 vCPUs (Intel Xeon)"}, {"method": "revPBE", "program": "dft", "values": {"volume": 33.56, "a": 6.442, "c": 12.941}, "vCPU_hours": 0.3, "longest_run": "revPBE relaxation (8 atoms, 147 k-points, 7 steps): 87 s on 4 vCPUs (Intel Xeon)"}, {"method": "RPBE", "program": "dft", "values": {"volume": 33.91, "a": 6.464, "c": 12.984}, "vCPU_hours": 0.32, "longest_run": "RPBE relaxation (8 atoms, 147 k-points, 7 steps): 1.9 min on 4 vCPUs (Intel Xeon)"}], "GGAs with dispersion forces": [{"method": "PBE+D3", "program": "dft", "values": {"volume": 31.28, "a": 6.29, "c": 12.648}, "vCPU_hours": 0.22, "longest_run": "PBE+D3 relaxation (8 atoms, 147 k-points, 4 steps): 46 s on 4 vCPUs (Intel Xeon)"}, {"method": "revPBE+D3", "program": "dft", "values": {"volume": 30.8, "a": 6.258, "c": 12.585}, "vCPU_hours": 0.23, "longest_run": "revPBE+D3 relaxation (8 atoms, 147 k-points, 5 steps): 32 s on 4 vCPUs (AMD EPYC)"}], "meta-GGAs": [{"method": "r²SCAN", "program": "dft", "values": {"volume": 31.54, "a": 6.311, "c": 12.667}, "vCPU_hours": 0.23, "longest_run": "r²SCAN relaxation (8 atoms, 75 k-points, 4 steps): 44 s on 4 vCPUs (Intel Xeon Platinum 8488C)"}, {"method": "r²SCAN+D3", "program": "dft", "values": {"volume": 31.0, "a": 6.276, "c": 12.591}, "vCPU_hours": 0.24, "longest_run": "r²SCAN+D3 relaxation (8 atoms, 75 k-points, 4 steps): 70 s on 4 vCPUs (Intel Xeon)"}, {"method": "r²SCAN+D4", "program": "dft", "values": {"volume": 31.16, "a": 6.286, "c": 12.616}, "vCPU_hours": 0.25, "longest_run": "r²SCAN+D4 relaxation (8 atoms, 75 k-points, 5 steps): 86 s on 4 vCPUs (Intel Xeon)"}, {"method": "r²SCAN+rVV10", "program": "dft", "values": {"volume": 31.06, "a": 6.28, "c": 12.601}, "vCPU_hours": 0.36, "longest_run": "r²SCAN+rVV10 relaxation (8 atoms, 75 k-points, 4 steps): 71 s on 4 vCPUs (AMD EPYC)"}], "hybrid functionals": [{"method": "B3LYP", "program": "dft", "values": {"volume": 33.34, "a": 6.431, "c": 12.897}, "vCPU_hours": 4.0, "longest_run": "B3LYP relaxation (8 atoms, 32 k-points, 5 steps): 3.2 min on 16 vCPUs (Intel Xeon)"}, {"method": "HSE06", "program": "dft", "values": {"volume": 31.67, "a": 6.321, "c": 12.68}, "vCPU_hours": 1.7, "longest_run": "HSE06 relaxation (8 atoms, 32 k-points, 4 steps): 1.7 min on 16 vCPUs (AMD EPYC)"}, {"method": "HSE06+D3", "program": "dft", "values": {"volume": 30.11, "a": 6.215, "c": 12.475}, "vCPU_hours": 1.3, "longest_run": "HSE06+D3 relaxation (8 atoms, 32 k-points, 5 steps): 2.4 min on 16 vCPUs (AMD EPYC)"}, {"method": "HSEsol", "program": "dft", "values": {"volume": 30.63, "a": 6.251, "c": 12.544}, "vCPU_hours": 1.7, "longest_run": "HSEsol single point with band energies (8 atoms, 75 k-points, bands at 3 k-points): 2.9 min on 16 vCPUs (Intel Xeon)"}, {"method": "PBE0", "program": "dft", "values": {"volume": 31.56, "a": 6.315, "c": 12.664}, "vCPU_hours": 1.7, "longest_run": "PBE0 relaxation (8 atoms, 32 k-points, 4 steps): 2.5 min on 16 vCPUs (AMD EPYC)"}, {"method": "r²SCAN0", "program": "dft", "values": {"volume": 31.07, "a": 6.283, "c": 12.592}, "vCPU_hours": 1.4, "longest_run": "r²SCAN0 relaxation (8 atoms, 32 k-points, 5 steps): 2.9 min on 16 vCPUs (AMD EPYC)"}, {"method": "r²SCANh", "program": "dft", "values": {"volume": 31.33, "a": 6.298, "c": 12.636}, "vCPU_hours": 1.1, "longest_run": "r²SCANh relaxation (8 atoms, 32 k-points, 4 steps): 90 s on 16 vCPUs (AMD EPYC)"}]}}